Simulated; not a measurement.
{"material": "amorphous SiO₂/largely crystalline HfO₂ with an oxide layer of 50% Ac and 50% Hg", "family": "dipole layers between amorphous silica and largely crystalline hafnia", "design": {"dopant": "Hg", "codopant": "Ac", "share": 50}, "added_cations_1e14_per_cm2": {"Ac": 3.63, "Hg": 3.63}, "method": "Learned potentials made this structure. NEP89 quenched the two films, and PET-MAD relaxed them, and then, with every mass set to 25 u, melted the middle of the stack at 5000 K, held it at 3200 K for 4.5 ps, cooled it to 1400 K in 9 ps and then to 100 K, and relaxed it. r²SCAN at 500 eV (PAW, Γ point, dipole correction) then relaxed it for up to 12 steps, towards 0.12 eV/Å. Atoms tagged 0 stayed where the potentials put them, and those tagged 2 moved as one body. The undoped stacks' and crystalline oxides' values were calculated beforehand in the DFT code, with the same PAW files. A threshold shift is the vacuum step of a blank, which is the same stack with a layer of HfO₂, less this stack's.", "check_against_measurements": "This method missed its check: for six elements, differences between mean shifts were 0.32 V off, where 0.25 was allowed and predicting no change gives 0.44. That supports a large change's direction, and not its size. The other quantities are unchecked. No measured shift was compared for Ac. No measured shift was compared for Hg.", "limits": "There is no silicon channel, gate metal or fixed charge, and the layer was put at the interface by hand. The potentials have no explicit long-range electrostatics. PET-MAD's energies favour large dipoles more than r²SCAN's do, so it probably exaggerates differences between layers. The slab's free faces can set its gap. The melt's height is fixed by an assumed volume for each oxide, which the added thickness mostly repeats.", "note": "This is one small glass. Its step scatters from glass to glass by 0.6 to 1.2 V, depending on the layer, so only the mean of many is a prediction. A state's shares are as the DFT code divides it among the atoms, and another division would give other shares.", "zero_of_the_shifts": "The blank only adds HfO₂ to HfO₂, which should shift nothing, yet its vacuum step lies 0.26 ± 0.05 V from that of the stack with no layer, for an unknown cause. So the zero of these shifts is unsure by about that much, and those from the blank were mostly more negative than the measured ones.", "r2SCAN": {"vacuum_step_hafnia_less_silica_eV": -0.666, "slab_gap_eV": 1.526, "highest_filled_state_shares": {"O": 0.94, "Si": 0.0, "Hf": 0.04, "Ac": 0.01, "Hg": 0.01}, "lowest_empty_state_shares": {"O": 0.44, "Si": 0.01, "Hf": 0.02, "Ac": 0.01, "Hg": 0.52}, "threshold_shift_V": -0.13, "largest_force_left_eV_per_angstrom": 0.098, "dopants": {"Ac": {"effective_coordination_number": 5.82, "oxygen_bond_angstrom": 2.546, "share_of_its_oxygens_on_Si": 0.4, "share_of_its_oxygens_on_Hf": 0.55}, "Hg": {"effective_coordination_number": 2.26, "oxygen_bond_angstrom": 2.08, "share_of_its_oxygens_on_Si": 0.5, "share_of_its_oxygens_on_Hf": 0.38}}, "Si_O_Si_bridges": 44, "oxygens_on_one_Si": 8, "O_O_bonds": 0}, "structure_from_the_learned_potentials": {"cell_angstrom": [10.5, 10.5, 29.0], "elements": "O Si O O Si O O O Si O O O Si Si O O Si O O Si Si Si O O O O O O O Si Si O O Si O Si Si O Si O O O O O O O Si O O Si O Si O Si O Si O O O Si O O O Si O O Si Si O O O O O O Hf O O Hf O Hf O Hf O O Hf O O O O O O Hf O O Hf Hf O O Hf O Hf O O O O O O Hf Hf Hf O Hf O Hf Hf O Hf O O O O Hf O O O Hf Hf O O Hf O O O Hf O O Hf O O O Hf O O O O O Ac Hg O Hg O Hg Ac Ac O O Ac O Hg O O O", "tags": "111010011110011110000000011011011100110100001000111110100110100100001011222122221211212122112121111122112111112221121122112212211222121112221221111111111111111111", "positions_angstrom": [[2.274, 6.896, 12.361], [9.559, 9.636, 12.091], [5.881, 6.037, 9.077], [5.727, 4.44, 7.221], [6.052, 8.307, 10.804], [9.86, 3.636, 5.822], [4.069, 10.345, 7.56], [7.414, 7.735, 10.136], [2.155, 1.985, 10.562], [6.941, 3.868, 9.609], [5.955, 7.896, 12.377], [3.89, 1.062, 5.218], [5.192, 7.603, 6.006], [5.952, 0.935, 10.869], [0.519, 5.47, 10.221], [3.121, 5.947, 9.183], [1.524, 6.373, 9.296], [2.062, 2.992, 5.57], [9.553, 6.292, 5.98], [6.739, 4.906, 8.379], [4.602, 10.347, 6.015], [10.162, 10.208, 6.448], [0.714, 2.523, 7.758], [4.682, 3.587, 5.134], [3.867, 2.398, 7.476], [0.489, 8.843, 12.24], [2.209, 1.353, 12.082], [0.279, 1.008, 5.65], [8.813, 2.083, 9.012], [8.478, 8.647, 9.312], [3.622, 2.554, 5.857], [3.037, 9.387, 11.824], [4.746, 1.082, 11.976], [6.817, 8.739, 13.506], [6.201, 0.14, 6.183], [4.479, 6.776, 8.849], [1.857, 8.247, 11.589], [0.612, 1.691, 10.175], [4.22, 1.172, 8.502], [3.032, 1.037, 9.59], [7.399, 4.626, 5.246], [4.439, 8.884, 5.308], [8.222, 4.952, 7.693], [5.248, 6.187, 5.211], [5.556, 1.38, 9.352], [1.017, 6.368, 7.687], [5.783, 4.693, 5.629], [9.318, 7.638, 8.315], [0.47, 4.338, 12.741], [10.116, 4.916, 11.512], [3.413, 0.373, 14.146], [3.378, 0.286, 12.555], [9.726, 0.515, 12.908], [8.778, 4.847, 6.146], [6.308, 9.895, 10.834], [7.301, 9.563, 6.685], [8.658, 9.953, 5.906], [9.185, 3.635, 11.034], [1.599, 7.862, 10.009], [10.303, 7.266, 7.071], [7.214, 1.882, 11.222], [10.142, 0.188, 8.002], [4.367, 7.405, 7.376], [8.059, 2.864, 10.206], [7.586, 9.566, 8.288], [0.325, 8.695, 6.417], [10.347, 1.604, 8.769], [0.586, 2.57, 6.142], [9.013, 6.01, 12.035], [6.732, 8.081, 6.283], [9.242, 9.542, 10.456], [4.702, 7.941, 9.989], [8.917, 9.391, 21.852], [5.418, 6.668, 22.051], [1.918, 8.142, 23.437], [7.012, 8.525, 18.686], [3.66, 1.746, 23.861], [0.164, 0.306, 22.331], [5.411, 4.139, 21.854], [0.164, 5.555, 22.338], [7.187, 4.299, 15.852], [5.42, 8.142, 23.442], [3.56, 5.463, 20.199], [2.03, 5.094, 18.128], [7.166, 0.304, 22.338], [3.759, 6.151, 16.398], [7.163, 1.744, 23.866], [7.192, 0.08, 20.276], [0.168, 9.437, 23.804], [1.916, 6.668, 22.049], [9.693, 7.637, 19.292], [8.861, 4.189, 19.701], [1.914, 1.418, 22.045], [1.694, 7.75, 18.338], [8.912, 2.891, 23.442], [2.022, 9.371, 19.621], [2.699, 3.571, 14.445], [5.348, 5.767, 18.37], [8.113, 3.005, 16.963], [1.588, 2.402, 18.75], [1.912, 2.89, 23.438], [7.171, 9.438, 23.814], [0.226, 10.334, 20.09], [9.029, 5.157, 17.923], [3.667, 6.998, 23.861], [0.205, 4.964, 20.181], [3.57, 0.2, 20.188], [5.535, 4.316, 19.683], [0.195, 1.227, 17.771], [3.486, 6.602, 18.401], [0.164, 1.743, 23.862], [3.665, 5.555, 22.336], [8.916, 6.668, 22.05], [3.545, 1.486, 18.368], [2.032, 4.004, 19.8], [8.914, 1.421, 22.049], [10.484, 6.64, 17.736], [10.02, 2.577, 16.312], [3.67, 9.44, 23.812], [0.169, 6.996, 23.865], [0.458, 0.361, 15.802], [8.79, 9.356, 19.577], [5.423, 9.389, 21.856], [5.416, 1.417, 22.052], [7.227, 5.308, 20.31], [8.918, 8.142, 23.439], [7.165, 5.553, 22.339], [3.947, 2.979, 19.678], [3.959, 8.295, 19.376], [3.665, 0.304, 22.335], [7.155, 4.186, 23.816], [1.922, 9.389, 21.851], [3.774, 2.78, 16.812], [5.412, 2.892, 23.44], [0.914, 5.558, 15.921], [9.365, 2.497, 18.819], [5.558, 9.634, 19.503], [8.906, 4.141, 21.858], [7.169, 6.994, 23.866], [1.912, 4.139, 21.855], [2.723, 4.502, 16.176], [0.157, 4.186, 23.812], [3.66, 4.189, 23.812], [6.944, 3.336, 18.686], [9.199, 10.372, 17.894], [2.047, 0.059, 17.996], [8.674, 9.908, 15.55], [4.044, 4.032, 12.009], [5.114, 0.331, 18.001], [1.427, 6.444, 14.148], [5.631, 4.102, 13.289], [7.299, 5.156, 12.72], [5.35, 1.929, 14.801], [0.654, 2.282, 13.98], [6.42, 10.24, 13.939], [7.329, 1.447, 16.049], [7.083, 6.499, 16.798], [6.956, 7.887, 14.867], [1.765, 9.091, 15.371], [9.389, 7.647, 16.504], [2.66, 3.501, 10.624], [8.388, 8.832, 12.928]]}, "structure_after_r2SCAN": {"cell_angstrom": [10.5, 10.5, 29.0], "elements": "O Si O O Si O O O Si O O O Si Si O O Si O O Si Si Si O O O O O O O Si Si O O Si O Si Si O Si O O O O O O O Si O O Si O Si O Si O Si O O O Si O O O Si O O Si Si O O O O O O Hf O O Hf O Hf O Hf O O Hf O O O O O O Hf O O Hf Hf O O Hf O Hf O O O O O O Hf Hf Hf O Hf O Hf Hf O Hf O O O O Hf O O O Hf Hf O O Hf O O O Hf O O Hf O O O Hf O O O O O Ac Hg O Hg O Hg Ac Ac O O Ac O Hg O O O", "tags": "111010011110011110000000011011011100110100001000111110100110100100001011222122221211212122112121111122112111112221121122112212211222121112221221111111111111111111", "positions_angstrom": [[2.468, 6.921, 12.182], [9.673, 9.582, 11.98], [5.88, 6.034, 9.072], [5.727, 4.44, 7.221], [6.073, 8.306, 10.765], [9.86, 3.636, 5.822], [4.069, 10.345, 7.56], [7.425, 7.731, 10.094], [2.158, 1.923, 10.58], [6.981, 3.894, 9.628], [6.022, 7.871, 12.329], [3.89, 1.062, 5.218], [5.192, 7.603, 6.006], [6.024, 0.939, 10.798], [0.526, 5.527, 10.171], [3.138, 5.92, 9.168], [1.558, 6.39, 9.259], [2.062, 2.992, 5.57], [9.553, 6.292, 5.98], [6.739, 4.906, 8.379], [4.602, 10.347, 6.015], [10.162, 10.208, 6.448], [0.714, 2.523, 7.758], [4.682, 3.587, 5.134], [3.867, 2.398, 7.476], [0.621, 8.82, 12.144], [2.286, 1.262, 12.095], [0.279, 1.008, 5.65], [8.825, 2.112, 8.977], [8.488, 8.644, 9.288], [3.622, 2.554, 5.857], [3.169, 9.395, 11.689], [4.838, 1.116, 11.912], [7.014, 8.635, 13.402], [6.201, 0.14, 6.183], [4.479, 6.776, 8.849], [1.985, 8.273, 11.459], [0.621, 1.607, 10.176], [4.22, 1.172, 8.502], [3.06, 1.019, 9.602], [7.399, 4.626, 5.246], [4.439, 8.884, 5.308], [8.222, 4.952, 7.693], [5.248, 6.187, 5.211], [5.588, 1.398, 9.3], [1.017, 6.368, 7.687], [5.783, 4.693, 5.629], [9.318, 7.638, 8.315], [0.461, 4.552, 12.708], [10.102, 4.992, 11.434], [3.765, 0.156, 14.055], [3.529, 0.248, 12.481], [9.79, 0.443, 12.818], [8.778, 4.847, 6.146], [6.34, 9.894, 10.769], [7.301, 9.563, 6.685], [8.658, 9.953, 5.906], [9.283, 3.603, 11.022], [1.674, 7.908, 9.89], [10.303, 7.266, 7.071], [7.289, 1.869, 11.187], [10.142, 0.188, 8.002], [4.367, 7.405, 7.376], [8.113, 2.89, 10.195], [7.586, 9.566, 8.288], [0.325, 8.695, 6.417], [10.347, 1.604, 8.769], [0.586, 2.57, 6.142], [8.919, 6.038, 11.811], [6.732, 8.081, 6.283], [9.315, 9.538, 10.371], [4.713, 7.95, 9.966], [9.53, 9.175, 21.525], [6.03, 6.452, 21.724], [2.531, 7.926, 23.11], [7.587, 8.339, 18.338], [4.272, 1.53, 23.534], [0.777, 0.09, 22.004], [6.023, 3.922, 21.528], [0.777, 5.338, 22.011], [7.753, 4.002, 15.473], [6.032, 7.925, 23.115], [4.144, 5.26, 19.876], [2.601, 4.866, 17.812], [7.778, 0.088, 22.011], [4.235, 6.006, 16.061], [7.776, 1.528, 23.539], [7.776, -0.128, 19.947], [0.78, 9.221, 23.477], [2.528, 6.451, 21.722], [10.227, 7.399, 19.022], [9.459, 3.997, 19.414], [2.527, 1.202, 21.718], [2.258, 7.554, 18.032], [9.524, 2.674, 23.115], [2.637, 9.165, 19.308], [2.84, 3.489, 14.145], [5.886, 5.534, 18.026], [8.661, 2.816, 16.723], [2.18, 2.148, 18.506], [2.525, 2.674, 23.111], [7.783, 9.221, 23.487], [0.849, 10.138, 19.74], [9.602, 4.906, 17.601], [4.28, 6.782, 23.534], [0.81, 4.778, 19.841], [4.163, 0.004, 19.836], [6.116, 4.136, 19.383], [0.729, 1.021, 17.564], [4.053, 6.397, 18.07], [0.777, 1.527, 23.535], [4.278, 5.338, 22.009], [9.529, 6.452, 21.723], [4.128, 1.308, 18.036], [2.632, 3.79, 19.49], [9.527, 1.205, 21.722], [11.038, 6.418, 17.48], [10.593, 2.422, 16.152], [4.282, 9.224, 23.486], [0.781, 6.779, 23.538], [0.905, 0.2, 15.538], [9.361, 9.127, 19.29], [6.035, 9.172, 21.529], [6.028, 1.201, 21.725], [7.822, 5.122, 19.973], [9.531, 7.925, 23.112], [7.777, 5.337, 22.012], [4.548, 2.786, 19.328], [4.559, 8.106, 19.004], [4.277, 0.088, 22.008], [7.768, 3.97, 23.489], [2.534, 9.173, 21.524], [4.275, 2.608, 16.457], [6.024, 2.676, 23.114], [1.407, 5.441, 15.701], [9.922, 2.267, 18.606], [6.15, 9.457, 19.15], [9.519, 3.924, 21.531], [7.782, 6.778, 23.54], [2.525, 3.923, 21.528], [3.212, 4.338, 15.856], [0.77, 3.97, 23.485], [4.273, 3.973, 23.486], [7.498, 3.135, 18.39], [9.772, 10.147, 17.632], [2.648, -0.168, 17.617], [9.105, 9.667, 15.335], [4.048, 3.978, 11.972], [5.686, 0.157, 17.634], [1.719, 6.295, 13.919], [5.661, 4.123, 13.213], [7.272, 5.165, 12.582], [5.92, 1.821, 14.61], [0.645, 2.374, 13.766], [6.673, 10.144, 13.802], [7.922, 1.254, 15.815], [7.65, 6.262, 16.531], [7.222, 7.761, 14.732], [2.508, 9.32, 15.374], [9.951, 7.416, 16.223], [2.569, 3.457, 10.668], [8.549, 8.685, 12.758]]}, "run_times": ["melt and quench of 2 cells with the learned potential PET-MAD, 64 runs (162 atoms): 2,187 to 12,971 s each on 4 vCPUs (AMD EPYC, Intel Xeon).", "r²SCAN relaxation, 117 runs (162 atoms): 395 to 4,771 s each on 16 vCPUs (AMD EPYC, Intel Xeon).", "HSE06 single point (162 atoms): 1,364 s on 16 vCPUs (AMD EPYC)."]}